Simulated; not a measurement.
{"formula": "CsRbNbCl6", "space_group": "P-31c", "property": "magnetic ordering temperature, exchange couplings and magnons", "method": {"name": "r²SCAN+rVV10 fit to collinear orders' energies, with a classical Monte Carlo", "program": "The DFT code and UppASD 6.0.2", "known_error": "On insulators in our tests, it came within a quarter of the measured ordering temperature for 8 of 17, and was mostly too high."}, "notes": ["These values belong to the calculated collinear order, which may well not be the real one, and another order would have others.", "The couplings are from the energies of collinear orders, with the relaxed crystal held. 9 runs were made, in cells of up to 36 atoms. The k-meshes have 24 to 48 points. The order's distortion, which is averaged out of the structure, is left out of these runs too. It lowers the calculated order, so the model can understate that order's stability and its ordering temperature.", "The Curie–Weiss temperature is much rougher than an ordering temperature, and can have the wrong sign where couplings compete.", "With the same couplings, quantum spins S would have mean-field and Curie–Weiss temperatures (S + 1)/S times as large as these classical ones.", "The remaining notes are on the crystal's structure and ground state.", "Without a U, the gap in r²SCAN+rVV10 of a compound with moments on an open d shell can be several times too narrow.", "r²SCAN+rVV10 can choose the wrong magnetic order, or give one to a crystal that really has none."], "caution": "Some of these results are doubtful; see the notes after them.", "values": {"curie_temperature_K": null}, "structure": {"cell": {"a": 7.922, "c": 11.498}, "sites": [["Cs", "2b", 0, 0, 0], ["Rb", "2c", "1/3", "2/3", 0.25], ["Nb", "2d", "2/3", "1/3", 0.25], ["Cl", "12i", 0.0806, 0.42, 0.628]], "relaxed_in": "r²SCAN+rVV10", "starting_structure": "a calculated one from the Alexandria database"}, "ground_state": {"method": "r²SCAN+rVV10", "program": "dft", "energy_above_hull_meV_per_atom": 104, "magnetic_order": "ferromagnetic", "kind_of_order_is_decided_in_this_method": false}, "notes_on_the_results": {"notes": ["Those differ slightly, which adds to the error of any difference between the runs, and can by itself fail a check.", "The fit is too poor for any of the figures below to be given as a value. Such a misfit comes from couplings of more than two spins, from orbitals that are filled differently in different orders, or from longer couplings than could be fitted.", "They are fitted to E = −Σ J e·e over pairs of unit vectors, so a positive J favours parallel spins. There are 2 couplings, out to 7.9 Å, which take in those of longer bonds. Of the couplings, 1 is too small to tell from none, and taken as none. The fit misses the energies by 5.7 meV per spin, where those energies span 17 meV per spin. The spins are Nb 1.0 μB, by the orders' net moments.", "The chief couplings in meV, each with the first atom's number of such neighbours: Nb–Nb +1.59 (6 at 7.35 Å).", "All of one atom's couplings add up to: Nb +9.56 meV.", "In the model this order is stable against every small turn, so no spiral, canting or other order lies lower.", "In a classical Monte Carlo (UppASD) it orders at 27 K, against 37 K in mean field. The Curie–Weiss temperature is +37 K for these classical spins.", "Magnons, by UppASD's linear spin-wave theory without anisotropy: their band is 38 meV wide, and the stiffness D of ħω = Dq² is 147 meV Å², the geometric mean of three principal values that run from 100 to 320. That is an exchange stiffness A of 0.19 pJ/m.", "The remaining notes are on the crystal's structure and ground state.", "The magnetic order is undecided, since the lowest states are too close to rank with confidence. The spins lie 7.3 Å or more apart and hardly couple, so they would be paramagnetic at all but the lowest temperatures.", "A distortion to a lower symmetry strains the crystal by up to 0.4% and shifts atoms by up to 0.05 Å, which is averaged out in the structure that is given."]}, "run_times": {"this_property": ["r²SCAN+rVV10 single point, 4 runs (spin-polarised): from 42 s (18 atoms, 48 k-points) to 92 s (36 atoms, 32 k-points) on 16 vCPUs (Intel Xeon), summing to 4.4 min.", "r²SCAN+rVV10 single point, 5 runs (36 atoms, 24 k-points, spin-polarised): 40 to 53 s each on 16 vCPUs (Intel Xeon), summing to 3.8 min.", "UppASD, classical Heisenberg Monte Carlo temperature scan with the model's ground state and spin waves (2 spins and 6 couplings per cell, supercells of some thousands of spins): 18 s on 16 vCPUs (AMD EPYC).", "Together these used 2.3 vCPU-hours."]}}